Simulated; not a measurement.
{"formula": "Ba10Ge7O3", "space_group": "P-6m2", "property": "electric field gradients and quadrupole couplings", "method": {"name": "r²SCAN", "program": "dft", "known_error": "In our tests on 74 crystals, 83 quadrupole couplings of various elements lay typically 10% from the measured ones, and within 25% four times in five, though small ones can be far off."}, "notes": ["The gradients are for atoms at rest. Vzz is the tensor's principal value of largest size. A coupling is the size of eQVzz/h, for the isotope's tabulated quadrupole moment Q (Stone, IAEA, INDC(NDS)-0833, 2021). A site's number counts its element's sites in the structure's order."], "values": {"sites": {"Ba1": {"Vzz_1e21_V_per_m2": -4.65, "asymmetry": 0.0, "isotope": "137Ba", "quadrupole_coupling_size_MHz": 26.5, "highest_NQR_line_MHz": 13.3}, "Ba2": {"Vzz_1e21_V_per_m2": 15.4, "asymmetry": 0.38, "isotope": "137Ba", "quadrupole_coupling_size_MHz": 88.1, "highest_NQR_line_MHz": 45.1}, "Ba3": {"Vzz_1e21_V_per_m2": -19.8, "asymmetry": 0.64, "isotope": "137Ba", "quadrupole_coupling_size_MHz": 113, "highest_NQR_line_MHz": 60.2}, "Ba4": {"Vzz_1e21_V_per_m2": -19.3, "asymmetry": 0.54, "isotope": "137Ba", "quadrupole_coupling_size_MHz": 110, "highest_NQR_line_MHz": 57.6}, "Ge1": {"Vzz_1e21_V_per_m2": -1.79, "asymmetry": 0.0, "isotope": "73Ge", "quadrupole_coupling_size_MHz": 8.48, "highest_NQR_line_MHz": 1.41}, "Ge2": {"Vzz_1e21_V_per_m2": 4.08, "asymmetry": 0.67, "isotope": "73Ge", "quadrupole_coupling_size_MHz": 19.3, "highest_NQR_line_MHz": 3.1}, "O": {"Vzz_1e21_V_per_m2": -2.25, "asymmetry": 0.79, "Vzz_axis": "along c", "isotope": "17O", "quadrupole_coupling_size_MHz": 1.39, "highest_NQR_line_MHz": 0.382}}}, "structure": {"cell": {"a": 11.904, "c": 5.016}, "sites": [["Ba", "1a", 0, 0, 0], ["Ba", "3j", 0.2097, 0.7903, 0], ["Ba", "3j", 0.7884, 0.2116, 0], ["Ba", "3k", 0.4979, 0.5021, 0.5], ["Ge", "1d", "1/3", "2/3", 0.5], ["Ge", "6m", 0.2095, 0.0005, 0.5], ["O", "3j", 0.5315, 0.4685, 0]], "relaxed_in": "r²SCAN", "starting_structure": "a calculated one from the Materials Project"}, "ground_state": {"method": "r²SCAN", "program": "dft", "energy_above_hull_meV_per_atom": 46, "magnetic_order": "none"}, "notes_on_the_results": {"notes": ["By Löwdin's projections, O's p orbital along the axis of Vzz holds 1.68 electrons, and the two across it 1.65 each on average. These counts move charge from anions to cations, so they compare only between sites with like neighbours, and to about 0.03 electron. In our tests an imbalance of under 0.2 electron followed the gradient poorly.", "At Ba1, Ba2, Ba3, Ba4, Ge1 and Ge2, a coarser mesh of k-points may change the gradient by up to a quarter, or by 0.04 × 10²¹ V/m² where it is small."]}, "run_times": {"this_property": ["r²SCAN single point with electric field gradients, 2 runs (20 atoms): 27 s (250 k-points) and 50 s (468 k-points) on 16 vCPUs (AMD EPYC).", "r²SCAN single point (20 atoms, 250 k-points): 44 s on 16 vCPUs (AMD EPYC).", "Together these used 32 vCPU-minutes."]}}